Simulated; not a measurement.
{"formula": "WSe2", "space_group": "R3m", "property": "dielectric response", "method": {"name": "r²SCAN perturbation theory for the field, and r²SCAN+rVV10 finite displacements for the vibrations, at 0 K", "program": "dft"}, "notes": ["In our tests on crystals that have gaps under 1.5 eV and no Pb or Bi, the electronic permittivity was up to 40% off.", "The indices and the reflectance, at normal incidence, hold well below the gap and above the vibrations, and the polarisability is by Clausius and Mossotti's relation. A single permittivity is a mean over directions, and the single index and the reflectance follow from the mean electronic permittivity. The principal indices are listed lowest first, and the birefringence is their spread.", "Tensors have x along a and y in the plane of a and b, and a Born tensor is that of the atom at its site's listed position, with a row for each direction of the field. An element's sites are numbered in the structure's order.", "The listed frequencies are harmonic, at Γ and transverse, with each degenerate set given once. Stability away from Γ wasn't calculated.", "The static permittivity is for a cell that keeps its shape, so it leaves out any part from a piezoelectric strain.", "The values leave out spin–orbit coupling.", "The remaining notes are on the crystal's structure and ground state.", "The gap in r²SCAN+rVV10 is typically 20 to 30% too narrow, by our tests.", "With spin–orbit coupling a gap in r²SCAN+rVV10 is usually too narrow, so it needn't be nearer the real one than the gap without."], "structure": {"cell": {"a": 3.302, "c": 19.741}, "sites": [["W", "3a", 0, 0, 0], ["Se", "3a", 0, 0, 0.2491], ["Se", "3a", 0, 0, 0.4177]], "relaxed_in": "r²SCAN+rVV10", "starting_structure": "a calculated one from the Alexandria database"}, "values": {"static_permittivity": 11.8, "electronic_permittivity": 11.7, "ionic_permittivity": 0.12, "refractive_index": 3.42, "principal_refractive_indices": [2.513, 3.792, 3.792], "birefringence": 1.28, "reflectance_below_the_gap": 0.3, "electronic_polarisability_Å3_per_formula_unit": 11.6, "static_permittivity_tensor": [[14.6, 0, 0], [0, 14.6, 0], [0, 0, 6.35]], "electronic_permittivity_tensor": [[14.4, 0, 0], [0, 14.4, 0], [0, 0, 6.31]], "born_charges_e": [{"site": "W", "mean": -0.9, "tensor": [[-1.05, 0, 0], [0, -1.05, 0], [0, 0, -0.6]]}, {"site": "Se1", "mean": 0.47, "tensor": [[0.54, 0, 0], [0, 0.54, 0], [0, 0, 0.33]]}, {"site": "Se2", "mean": 0.43, "tensor": [[0.52, 0, 0], [0, 0.52, 0], [0, 0, 0.27]]}], "infrared_active_frequencies_cm-1": [176, 248, 255, 308], "permittivity_that_each_adds": [0.0, 0.11, 0.0, 0.01], "other_optical_frequencies_cm-1": [], "highest_polar_longitudinal_frequency_cm-1": 309}, "measured": ["Measured on WSe2 (P63/mmc): highest zone-centre phonon 310 cm⁻¹ (resonant Raman scattering).", "Measured on WSe2 (P63/mmc): refractive index 4.5.", "Measured on WSe2 (P63/mmc): refractive index 4.5 (at 589 nm, only one index listed).", "Measured on WSe2 (layered, uniaxial, P63/mmc): size of the birefringence 1.34 (at 1550 nm, optically negative, spectroscopic ellipsometry).", "Measured on WSe2 (P63/mmc): static permittivity 9 (along c).", "Measured on WSe2 (P63/mmc): static permittivity 16 (in the basal plane)."], "ground_state": {"method": "r²SCAN+rVV10", "program": "dft", "energy_above_hull_meV_per_atom": 0, "magnetic_order": "none"}, "notes_on_the_results": {"notes": ["Of the 0.12 that the ions add to the mean permittivity, 0.11 comes from the vibration at 248 cm⁻¹ (kinetic energy 54% Se and 46% W) and 0.01 from that at 308 cm⁻¹ (54% Se and 46% W). The polar vibrations' mean frequency, weighted by what each adds and taken over inverse squares, is 252 cm⁻¹.", "The lowest optical vibration's kinetic energy is 100% Se, and the highest one's 54% Se and 46% W."], "on_the_method": {"known_error": "In our tests against measurements, in r²SCAN, electronic permittivities over 5, in transition metals' compounds, were typically 16% too high (12 crystals), and static ones under 20 in those compounds were 13% off (10, mostly measured at room temperature)."}}, "run_times": {"this_property": ["r²SCAN+rVV10 finite-difference Γ-point phonons with their ground state (3 atoms, 256 k-points): 26 s on 4 vCPUs (AMD EPYC).", "r²SCAN DFPT permittivity and Born charges with their ground state (3 atoms, 256 k-points, further k-points of its own for the field's response): 20 s on 4 vCPUs (AMD EPYC).", "Together these used 3.1 vCPU-minutes."]}}